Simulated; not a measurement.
{"formula": "Y2WO6", "space_group": "P2/c", "property": "Bader charges", "method": {"name": "r²SCAN, with Bader's analysis of the density", "program": "our DFT code", "known_error": "In our tests on over 100 crystals, our DFT code's and VASP's mean charges of an element differed by 0.01 e in the median, and by about 0.3 e at most, in perchlorates, where our DFT code's match a calculation with all the electrons."}, "notes": ["Sites are numbered by element in the order of the structure's list, and are given only where an element's atoms differ by 0.05 e or more.", "A Bader charge is not an oxidation state: in a salt it's usually smaller, and in an alloy it also counts how the atoms share the space.", "Our own script averages the atoms' charges, and gives any maximum of the density on a bond between two like atoms of a non-metal or metalloid to those atoms.", "The values leave out spin–orbit coupling.", "The remaining notes are on the crystal's structure and ground state.", "In a wide-gap oxide of Ti, V, Nb, Ta, Mo or W, the gap in r²SCAN is typically 0 to 15% below the measured edge of absorption, by our tests."], "structure": {"cell": {"a": 7.621, "b": 5.339, "c": 11.363, "beta": 104.46}, "sites": [["Y", "2e", 0, 0.182, 0.25], ["Y", "2f", 0.5, 0.2374, 0.25], ["Y", "4g", 0.2984, 0.3113, 0.9222], ["W", "4g", 0.221, 0.2469, 0.613], ["O", "4g", 0.0095, 0.1419, 0.8883], ["O", "4g", 0.1346, 0.348, 0.4525], ["O", "4g", 0.2103, 0.4872, 0.2281], ["O", "4g", 0.2848, 0.037, 0.7711], ["O", "4g", 0.3516, 0.0208, 0.0702], ["O", "4g", 0.4369, 0.4627, 0.6036]], "relaxed_in": "r²SCAN", "starting_structure": "a calculated one from the Materials Project"}, "values": {"mean_charges_e": {"Y": 2.28, "W": 3.12, "O": -1.28}, "charges_of_unlike_sites_e": {"O1": -1.2, "O2": -1.21, "O3": -1.31, "O4": -1.36, "O5": -1.25, "O6": -1.36}, "mean_basin_volumes_Å3": {"Y": 12.0, "W": 9.0, "O": 13.2}}, "ground_state": {"method": "r²SCAN", "program": "our DFT code", "energy_above_hull_meV_per_atom": 0, "magnetic_order": "none"}, "run_times": {"this_property": ["Our DFT code, r²SCAN single point with Bader charges (36 atoms, 96 k-points): 31 s on 16 vCPUs (AMD EPYC)."]}}